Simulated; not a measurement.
{"property": "how strain changes a hop's barrier", "host": "4H-SiC", "formula": "SiC", "defect": "O on a site of C paired with a vacancy of C", "symbol": "O_C–v_C", "method": "Plane-wave PAW DFT, in a supercell of 160 sites with one k-point away from Γ, Gaussian smearing of 0.01 eV and no symmetry, at 0 K and without vibrations, dispersion or spin–orbit coupling. The starts are the lowest form and the highest saddle of the lowest path for long-range travel that a search with elastic bands had found in r²SCAN, without strain and with an older build. That path keeps the vacancy within 4.4 Å of the guest. r²SCAN relaxed the atoms to 0.005 eV/Å without strain, and to 0.01 at each strain of the series. The saddle, to twice those forces, came from a minimum-mode search that tested its curvature and order once but not its ends, and was mostly followed by relaxations across that mode and our own Newton steps along it. HSE06 and PBEsol each moved the atoms again, without strain. Each method has its own lattice and elastic constants, and its cutoff's middle is 570 eV in r²SCAN, 510 eV in HSE06 and 510 eV in PBEsol. Each relaxed cell was searched for lower electronic states. A strained one starts from the unstrained structure and magnetic order, so another form may come lower under strain. Dipoles come from the stress less the perfect supercell's, averaged over the defect's own symmetry.", "known_error": "This kind missed its check against measurements. The main methods missed five measured migration volumes, all small, by 93% of their mean size on average. Only one was in a host with a gap, germanium, where r²SCAN has the right sign but over twice the size. No saddle's anisotropy was checked. A migration volume can depend on the supercell's size, mostly in oxides and Ge. In r²SCAN a larger supercell changed 13 of 77 migration volumes by over 10% and 0.5 Å³, with a median of 19% among those. Ten of them were among the 32 in oxides, and two among the five in Ge.", "definitions": "Strain and stress are positive in tension. The conventional cell's a lies along x and its b in the plane of x and y, and tensors are listed as xx, yy, zz, yz, xz and xy. The elastic dipole is minus the formation energy's slope in the strain, with the atoms' chemical potentials fixed. The relaxation volume is that energy's slope in the pressure, where 1 Å³ is 6.24 meV/GPa. It's the crystal's change of volume at a fixed number of sites. An atom's listed neighbours are only its nearest, and may leave out bonds that are over about a tenth longer. So these volumes and the series leave out the new site that a vacancy's atom may take elsewhere, which its formation volume and enthalpy would include. The barrier is the saddle's energy over the lowest form's, which needn't lie beside it, and leaves out the defect's formation. The migration dipole is the saddle's less the mean over the lowest form's orientations, and a positive migration volume means that pressure raises the barrier. Under biaxial strain the crystal is a film on the named plane with a free face, and under uniaxial stress a bar along the named direction with free sides, both by linear elasticity. Slopes are for the printed orientation under each equivalent plane or direction. The series takes at each sign the one that lowers the energy most, as if the defect could turn, and does so for the form and the saddle separately, so it gives the easiest copy of this hop, which needn't be enough for long-range travel. The barrier's slopes hold only while a strain splits the lowest form's orientations by less than kT.", "notes": ["Another saddle on the path lay within 0.15 eV of this one, and could become the highest under strain.", "Another form lay within 0.15 eV of the lowest, and could fall below it under strain.", "This charge needn't be the stable one at a given Fermi level.", "Without strain, one such path runs only within one plane, or any equivalent one, and the search found none as low that spreads further."], "host_crystal": {"space_group": "P6_3mc", "a_b_c_Å": {"r²SCAN": [3.078, 3.078, 10.077], "HSE06": [3.073, 3.073, 10.056], "PBEsol": [3.078, 3.078, 10.075]}, "volume_per_atom_Å3": {"r²SCAN": 10.33, "HSE06": 10.28, "PBEsol": 10.33}, "bulk_modulus_GPa": {"r²SCAN": 227, "HSE06": 232, "PBEsol": 222}, "elastic_constants_in_r²SCAN_GPa": {"C11": 525, "C12": 108, "C13": 51, "C33": 573, "C44": 172, "C66": 208}, "band_gap_eV": {"r²SCAN": 2.61, "HSE06": 3.15, "PBEsol": 2.12}, "gap_under_pressure_meV_per_GPa": {"r²SCAN": 2.3, "HSE06": 2.3, "PBEsol": 1.1}}, "lowest_form": {"charge": 0, "net_spin_μB": 0, "structure_in_r²SCAN": {"point_group_within_0.1_Å": "1", "in_words": "One O has 3 Si at 1.83 to 1.86 Å, and lies 0.35 Å from a site of C, which in the perfect crystal has 4 neighbours at a mean 1.89 Å. One Si lies between the sites, with 2 C at 2.17 Å and 3 Si at 2.29 to 2.45 Å. A site of C, which in the perfect crystal has 4 neighbours at a mean 1.89 Å, is empty, with 3 Si at 1.88 to 1.98 Å from its middle. A site of Si, which in the perfect crystal has 4 neighbours at a mean 1.89 Å, is empty, with 2 C at 1.80 to 1.84 Å and 1 O at 2.23 Å from its middle.", "nearest_atoms_Å": ["Si 0.71 0.27 0.21", "O -1.96 -0.50 -0.37", "C -0.06 2.23 -0.27", "Si -3.28 0.54 0.37", "C -0.04 0.50 2.23", "Si -1.72 -2.17 0.39", "Si -1.73 -0.34 -2.21", "Si 1.29 -2.06 0.49", "Si 1.31 -0.23 -2.12", "Si 2.95 0.67 0.48"]}, "elastic_dipole_eV": {"r²SCAN": [-1.6, -6.0, 2.2, -5.5, 10.5, 13.8], "HSE06": [-2.2, -6.9, 1.4, -5.4, 10.5, 13.8], "PBEsol": [-2.8, -7.1, 1.2, -4.9, 9.2, 12.5]}, "relaxation_volume_Å3": {"r²SCAN": -1.3, "HSE06": -1.7, "PBEsol": -2.1}}, "saddle": {"charge": 0, "net_spin_μB": 0, "structure_in_r²SCAN": {"point_group_within_0.1_Å": "1", "in_words": "One O has 3 Si at 1.75 to 1.87 Å, and lies 0.50 Å from a site of C, which in the perfect crystal has 4 neighbours at a mean 1.89 Å. One C lies between the sites, with 3 Si at 1.79 to 1.93 Å. A site of C, which in the perfect crystal has 4 neighbours at a mean 1.89 Å, is empty, with 1 Si at 1.56 Å, 2 Si at 1.80 to 1.91 Å and 1 Si at 2.32 Å from its middle. A site of C, which in the perfect crystal has 4 neighbours at a mean 1.89 Å, is empty, with 4 Si at 1.69 to 1.90 Å from its middle. The host's other largest moves are Si by 0.61 Å and Si by 0.44 Å.", "nearest_atoms_Å": ["C 0.37 -0.11 -0.03", "O -1.96 -0.41 0.88", "Si 0.60 0.88 1.44", "Si 1.44 -0.20 -1.48", "Si -3.17 0.69 1.49", "Si -1.60 -2.05 1.49", "Si 1.47 -1.91 1.37", "Si -1.36 -0.16 -0.87", "Si 0.17 0.61 -3.52", "Si -0.04 2.46 -0.98", "Si 3.02 0.83 1.55"]}, "Bader_charges_and_volumes_in_r²SCAN": "O -1.74 e and 12.1 Å³; C -2.49 e and 15.1 Å³", "elastic_dipole_eV": {"r²SCAN": [-1.8, 5.9, 0.0, 9.8, -6.0, 8.4], "HSE06": [-2.3, 5.2, -0.4, 9.9, -6.0, 8.7], "PBEsol": [-2.2, 3.6, -0.9, 9.0, -5.5, 7.2]}, "relaxation_volume_Å3": {"r²SCAN": 1.0, "HSE06": 0.6, "PBEsol": 0.1}}, "hop": {"largest_moves_between_its_ends": "C by (1.5, -0.8, 1.4) Å and Si by (0.7, 0.4, -0.6) Å", "barrier_eV": {"r²SCAN": 3.25, "HSE06": 3.27, "PBEsol": 2.84}, "migration_dipole_eV": {"r²SCAN": [2.0, 9.7, -2.2, 9.8, -6.0, 8.4], "HSE06": [2.2, 9.8, -1.8, 9.9, -6.0, 8.7], "PBEsol": [2.8, 8.6, -2.1, 9.0, -5.5, 7.2]}, "migration_volume_Å3": {"r²SCAN": 2.2, "HSE06": 2.3, "PBEsol": 2.2}, "slopes_of_the_barrier": {"meV_per_%_of_biaxial_strain": {"(0 0 1)": {"r²SCAN": -121, "HSE06": -124, "PBEsol": -118}}, "meV_per_%_of_strain_under_uniaxial_stress": {"[1 0 0]": {"r²SCAN": -3, "HSE06": -3, "PBEsol": -11}, "[1 1 0]": {"r²SCAN": -159, "HSE06": -163, "PBEsol": -140}, "[0 1 0]": {"r²SCAN": 16, "HSE06": 19, "PBEsol": 12}}}, "classical_rates_with_an_assumed_prefactor_of_1e13_per_s": {"at_400_°C": {"log10_of_hops_per_s": {"r²SCAN": -11.4, "HSE06": -11.5, "PBEsol": -8.2}, "factor_at_1_GPa_of_pressure": {"r²SCAN": 0.79, "HSE06": 0.78, "PBEsol": 0.79}, "range_of_the_methods_in_decades": 3.2}, "at_1000_°C": {"log10_of_hops_per_s": {"r²SCAN": 0.1, "HSE06": 0.1, "PBEsol": 1.8}, "factor_at_1_GPa_of_pressure": {"r²SCAN": 0.88, "HSE06": 0.88, "PBEsol": 0.88}, "range_of_the_methods_in_decades": 1.7}}}, "agreement_of_the_methods": "Each of the defect's volumes and slopes has 3 methods. Of the 7 that aren't close to zero, they agree on every sign, and their range is a median 35% of the largest size.", "series_in_r²SCAN": {"hydrostatic_pressure": {"volume_change_%": [-1.5, 0.0, 1.5], "pressure_GPa": [3.51, 0.0, -3.3], "lowest_form": {"change_in_formation_energy_meV": [-34, 0, 20], "mean_distance_from_O_to_its_3_nearest_Si_Å": [1.841, 1.85, 1.859], "mean_distance_from_an_empty_site_of_C_to_its_neighbours_less_any_that_has_left_its_site_Å": [1.898, 1.915, 1.931]}, "saddle": {"change_in_formation_energy_meV": [15, 0, -26], "mean_distance_from_O_to_its_3_nearest_Si_Å": [1.793, 1.8, 1.807], "mean_distance_from_an_empty_site_of_C_to_its_neighbours_less_any_that_has_left_its_site_Å": [1.844, 1.857, 1.869]}, "barrier_eV": [3.302, 3.254, 3.208]}, "biaxial_strain_on_(0 0 1)": {"strain_%": [-2.0, -1.0, 0.0, 1.0, 2.0], "stress_GPa": [-13.58, -6.51, 0.0, 5.98, 11.45], "volume_change_per_unit_strain": 1.82, "lowest_form": {"change_in_formation_energy_meV": [-252, -103, 0, 57, 66], "mean_distance_from_O_to_its_3_nearest_Si_Å": [1.834, 1.842, 1.85, 1.858, 1.866], "mean_distance_from_an_empty_site_of_C_to_its_neighbours_less_any_that_has_left_its_site_Å": [1.88, 1.897, 1.915, 1.933, 1.953]}, "saddle": {"change_in_formation_energy_meV": [-47, 10, 0, -70, -195], "mean_distance_from_O_to_its_3_nearest_Si_Å": [1.792, 1.796, 1.8, 1.805, 1.811], "mean_distance_from_an_empty_site_of_C_to_its_neighbours_less_any_that_has_left_its_site_Å": [1.825, 1.841, 1.857, 1.873, 1.889]}, "barrier_eV": [3.459, 3.366, 3.254, 3.126, 2.993]}, "uniaxial_stress_along_[1 0 0]_unless_another_is_named": {"strain_%": [-1.0, 0.0, 1.0], "stress_GPa": [-5.12, 0.0, 4.86], "volume_change_per_unit_strain": 0.73, "lowest_form": {"direction": ["[0 1 0]", null, "[1 1 0]"], "change_in_formation_energy_meV": [-201, 0, -105], "mean_distance_from_O_to_its_3_nearest_Si_Å": [1.843, 1.85, 1.851], "mean_distance_from_an_empty_site_of_C_to_its_neighbours_less_any_that_has_left_its_site_Å": [1.91, 1.915, 1.925]}, "saddle": {"direction": ["[0 1 0]", null, "[1 1 0]"], "change_in_formation_energy_meV": [-59, 0, -154], "mean_distance_from_O_to_its_3_nearest_Si_Å": [1.793, 1.8, 1.797], "mean_distance_from_an_empty_site_of_C_to_its_neighbours_less_any_that_has_left_its_site_Å": [1.85, 1.857, 1.868]}, "barrier_eV": [3.395, 3.254, 3.205]}}, "run_times": ["r²SCAN relaxation and search for lower states of the perfect supercell, in the DFT code (160 atoms): 89 s on 8 vCPUs (AMD EPYC).", "r²SCAN relaxation and search for lower states, in the DFT code (159 atoms): 126 s on 8 vCPUs (AMD EPYC).", "r²SCAN relaxations and searches for lower states under strain of the perfect supercell, in the DFT code, 4 runs (160 atoms): 114 to 222 s each on 8 vCPUs (AMD EPYC).", "r²SCAN relaxations and searches for lower states under strain, in the DFT code (159 atoms): 609 s on 8 vCPUs (AMD EPYC).", "r²SCAN saddle search and search for lower states, in the DFT code (159 atoms): 591 s on 8 vCPUs (AMD EPYC).", "r²SCAN saddle searches and searches for lower states under strain, in the DFT code (159 atoms): 1,030 s on 8 vCPUs (AMD EPYC).", "HSE06 relaxation and search for lower states of the perfect supercell, in the DFT code (160 atoms): 21 s on one H100.", "HSE06 relaxation and search for lower states, in the DFT code (159 atoms): 22 s on one H200.", "HSE06 saddle search and search for lower states, in the DFT code (159 atoms): 69 s on one H200.", "PBEsol relaxation and search for lower states of the perfect supercell, in the DFT code (160 atoms): 37 s on 8 vCPUs (AMD EPYC).", "PBEsol relaxation and search for lower states, in the DFT code (159 atoms): 50 s on 8 vCPUs (AMD EPYC).", "PBEsol saddle search and search for lower states, in the DFT code (159 atoms): 59 s on 8 vCPUs (AMD EPYC)."]}